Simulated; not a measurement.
{"formula": "SrLa5Zn4", "space_group": "P4/mmm", "property": "plasma frequency and Fermi velocity", "method": {"name": "r²SCAN", "program": "The DFT code and BoltzTraP2 26.3.1", "known_error": "In our tests on 28 metals, its plasma frequencies missed the measured ones by 13% in the median and were mostly too high, most of all in the magnets Fe and FeSn, at 1.7 and 2.6 times the measured."}, "notes": ["BoltzTraP2 interpolated the bands from 480 irreducible k-points. The sums over the Fermi surface are at 300 K, without spin–orbit coupling. The plasma frequency is Drude's, unscreened. All electrons are taken to have one mean free path λ, which isn't calculated. Correlations that make electrons heavier are left out.", "These are the figures of the magnetic order that is given, and can change much with that order.", "The remaining notes are on the crystal's structure and ground state.", "r²SCAN can give a metal moments that are too large, or that the real one lacks, and can choose the wrong order."], "structure": {"cell": {"a": 3.807, "c": 21.016}, "sites": [["Sr", "1a", 0, 0, 0], ["La", "1d", 0.5, 0.5, 0.5], ["La", "2h", 0.5, 0.5, 0.156], ["La", "2h", 0.5, 0.5, 0.3238], ["Zn", "2g", 0, 0, 0.2367], ["Zn", "2g", 0, 0, 0.4112]], "relaxed_in": "r²SCAN", "starting_structure": "a calculated one from the Alexandria database"}, "values": {"plasma_frequency_eV": 2.64, "rms_fermi_velocity_1e5_m_per_s": 3.31, "resistivity_times_mean_free_path_1e-16_ohm_m2": 28.4, "lowest_plasma_frequency_eV": 0.7, "highest_plasma_frequency_eV": 3.2, "resistivity_times_mean_free_path_along_best_axis_1e-16_ohm_m2": 19.6, "resistivity_times_mean_free_path_along_worst_axis_1e-16_ohm_m2": 265, "spin_polarisation_of_current_percent": 0}, "ground_state": {"method": "r²SCAN", "program": "dft", "energy_above_hull_meV_per_atom": 30, "magnetic_order": "ferrimagnetic"}, "notes_on_the_results": {"notes": ["The plasma frequency is 3.20 eV in the ab plane and 0.70 along c, with a root mean square of 2.64.", "The resistivity times λ is 19.6 × 10⁻¹⁶ Ω m² in the ab plane and 265 along c, with a harmonic mean of 28.4.", "The mean plasma frequency is 1.87 eV for the majority spin and 1.87 eV for the minority spin, which add in squares. In these sums the two spins have 0.39 and 0.35 states per eV and atom, with root-mean-square velocities of 3.22 and 3.42 × 10⁵ m/s. With one relaxation time, the current's spin polarisation is 0%."]}, "run_times": {"this_property": ["r²SCAN single point with band energies, 7 runs (10 atoms, 324 k-points, spin-polarised): from 65 s (bands at 84 k-points) to 2.4 min (bands at 320 k-points) on 16 vCPUs (AMD EPYC), summing to 13 min.", "BoltzTraP2, band interpolation and Boltzmann transport, 4 runs (10 atoms): from 4 s (18 bands, 44 irreducible k-points) to 8 s (20 bands, 480 irreducible k-points) on 4 vCPUs (AMD EPYC), summing to 23 s.", "Together these used 3.4 vCPU-hours."]}}